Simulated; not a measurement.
{"formula": "CsTl2SbBr6", "space_group": "R3", "property": "Mössbauer parameters", "of": {"nucleus": "121Sb"}, "method": {"name": "r²SCAN+rVV10", "program": "dft", "known_error": "In our tests its isomer shifts missed 16 measured ones by 0.5 mm/s on average, and its quadrupole couplings missed 83 measured ones of various elements, three of them Sb's, by 10% in the median."}, "notes": ["The parameters are for atoms at rest. Velocities are for the γ ray of 37.13 keV. The coupling is eQVzz, for the ground level's tabulated quadrupole moment Q of −543 mb (Stone, IAEA, INDC(NDS)-0833, 2021).", "The isomer shift is against InSb, from the density at the nucleus by a straight line that is fitted to the measured shifts of 16 sites. In our tests that line put InSb itself at +0.47 mm/s, and not at zero. How well it ranks similar crystals hasn't been tested.", "Spin–orbit coupling is left out, which can move the gradients at and beside Tl and Sb. In our tests it moved some heavy elements' by next to nothing, and Bi's in Bi₂Se₃ by over half.", "The remaining notes are on the crystal's structure and ground state.", "Without spin–orbit coupling, the gap in r²SCAN+rVV10 of a halide of Tl or Pb is typically about 10% too narrow.", "With spin–orbit coupling a gap in r²SCAN+rVV10 is usually too narrow, so it needn't be nearer the real one than the gap without."], "structure": {"cell": {"a": 8.277, "c": 20.14}, "sites": [["Cs", "3a", 0, 0, 0], ["Tl", "3a", 0, 0, 0.2067], ["Tl", "3a", 0, 0, 0.7358], ["Sb", "3a", 0, 0, 0.5256], ["Br", "9b", 0.0636, 0.3698, 0.1147], ["Br", "9b", 0.0886, 0.7041, 0.2801]], "relaxed_in": "r²SCAN+rVV10", "starting_structure": "a calculated one from the Alexandria database"}, "values": {"sites": {"Sb": {"isomer_shift_mm_per_s": -9.79, "quadrupole_coupling_mm_per_s": 0.18, "Vzz_1e21_V_per_m2": -0.42, "asymmetry": 0, "Vzz_axis": "along c"}}}, "ground_state": {"method": "r²SCAN+rVV10", "program": "dft", "energy_above_hull_meV_per_atom": 87, "magnetic_order": "none"}, "notes_on_the_results": {"notes": ["By Löwdin's projections, Sb's valence shell holds 1.97 s and 2.09 p electrons, of which the p orbital along the axis of Vzz holds 0.69 electrons, and the two across it 0.70 each on average. These counts move charge from anions to cations, so they compare only between sites with like neighbours, and to about 0.03 electron. In our tests an imbalance of under 0.2 electron followed the gradient poorly. In a few test crystals an s electron was worth about −19 mm/s of shift, and a p electron +1."]}, "run_times": {"this_property": ["r²SCAN+rVV10 single point with electric field gradients (10 atoms, 98 k-points): 42 s on 4 vCPUs (Intel Xeon).", "r²SCAN+rVV10 single point (10 atoms, 98 k-points): 56 s on 4 vCPUs (Intel Xeon).", "Together these used 6.5 vCPU-minutes."]}}